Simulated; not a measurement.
{"formula": "NaSrInCl6", "space_group": "P-31c", "property": "Bader charges", "method": {"name": "r²SCAN+rVV10, with Bader's analysis of the density", "program": "our DFT code", "known_error": "In our tests on over 100 crystals, our DFT code's and VASP's mean charges of an element differed by 0.01 e in the median, and by about 0.3 e at most, in perchlorates, where our DFT code's match a calculation with all the electrons."}, "notes": ["A Bader charge is not an oxidation state: in a salt it's usually smaller, and in an alloy it also counts how the atoms share the space.", "Our own script averages the atoms' charges, and gives any maximum of the density on a bond between two like atoms of a non-metal or metalloid to those atoms.", "The remaining notes are on the crystal's structure and ground state.", "The gap of a halide in r²SCAN+rVV10 is typically 25 to 35% too narrow, by our tests."], "values": {"mean_charges_e": {"Na": 0.9, "Sr": 1.64, "In": 1.75, "Cl": -0.71}, "mean_basin_volumes_Å3": {"Na": 9.7, "Sr": 18.9, "In": 13.5, "Cl": 33.5}}, "structure": {"cell": {"a": 6.958, "c": 11.697}, "sites": [["Na", "2b", 0, 0, 0], ["Sr", "2c", "1/3", "2/3", 0.25], ["In", "2d", "2/3", "1/3", 0.25], ["Cl", "12i", 0.039, 0.3658, 0.6254]], "relaxed_in": "r²SCAN+rVV10", "starting_structure": "a calculated one from the Alexandria database"}, "ground_state": {"method": "r²SCAN+rVV10", "program": "our DFT code", "energy_above_hull_meV_per_atom": 37, "magnetic_order": "none"}, "run_times": {"this_property": ["Our DFT code, r²SCAN+rVV10 single point with Bader charges (18 atoms, 81 k-points): 42 s on 4 vCPUs (Intel Xeon)."]}}